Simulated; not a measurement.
{"formula": "Pt6In2B", "space_group": "Fm-3m", "property": "optical response and colour of a metal", "method": {"name": "r²SCAN", "program": "dft", "known_error": "In our tests on 21 metals, its reflectance near 633 nm missed the measured one by 4 percentage points in the median, but by 19 to 28 in copper, TiN and AuAl₂, and in an earlier test by 38 in VN."}, "notes": ["The spectrum is that of independent particles, without local fields or spin–orbit coupling. The free electrons' damping isn't calculated, but taken as 0.1 eV. The transitions between bands are smeared by 0.1 eV, and their lifetimes, which would smooth peaks and dips, are left out.", "A reflectance is a flat surface's at normal incidence, and the colour is that of its mirror reflection in daylight. They and ε are means over polarisations. The film is free-standing and has that mean ε, and the sunlight is AM1.5G. The sphere is far smaller than the wavelength, and a value for a range is a mean over photon energy.", "The lowest plasmon is taken as the first energy at which ε₁ rises through zero with an ε₂ under 2, or under 5 if that zero is sharp. The strongest peak of energy loss can lie far higher. Over 8 eV ε₁ often grazes zero, so the plasmon can be many eV wide, and another zero could have counted. Its energy hasn't been tested against measurement."], "values": {"unscreened_plasma_energy_of_free_electrons_eV": 3.59, "lowest_plasmon_eV": 21.6, "interband_onset_eV": null, "reflectance_percent": {"450 nm": 56, "550 nm": 61, "633 nm": 66, "650 nm": 67}, "permittivity_at_633_nm": {"ε1": -9.3, "ε2": 29}, "interband_ε2": {"0.5 eV": 13, "0.75 eV": 6.1, "1 eV": 17, "1.25 eV": 44, "1.5 eV": 43, "2 eV": 27, "3 eV": 10, "5 eV": 6.7}, "plasmonic_quality_−ε1/ε2_at_633_nm": 0.32, "colour_CIELAB": {"L*": 83, "a*": 1, "b*": 5, "C*": 5}, "sunlight_absorbed_by_an_opaque_piece_percent": 41, "daylight_through_a_10_nm_film_percent": 19, "absorption_of_a_small_sphere_in_water_um2_per_um3": {"400 to 700 nm": 16, "700 to 1350 nm": 2.5}, "mean_interband_ε2_from_800_to_2500_nm": 24}, "structure": {"cell": {"a": 8.227}, "sites": [["Pt", "24e", 0.2557, 0, 0], ["In", "8c", 0.25, 0.25, 0.25], ["B", "4a", 0, 0, 0]], "relaxed_in": "r²SCAN", "starting_structure": "a calculated one from the Alexandria database"}, "ground_state": {"method": "r²SCAN", "program": "dft", "energy_above_hull_meV_per_atom": 0, "magnetic_order": "none"}, "notes_on_the_results": {"notes": ["The mean ε₁ first rises through zero at 0.66 eV, but with an ε₂ of 11 that is too damped to count as a plasmon. The lowest zero that is sharp, or has little loss, is the plasmon at 21.60 eV.", "Up to 8 eV, the mean ε₂ of the transitions between bands has local peaks of 44 at 1.4 eV and 8.7 at 6.1 eV. It is already over 1 at 0.3 eV, the lowest energy that is looked at, so no onset is given. A clear window, in which it stays under 1 just above the plasmon, is looked for only where the plasmon lies under 5 eV.", "Between 0.5 and 5 eV, a small sphere of it in water absorbs with its most prominent peak at 4.88 eV, where its cross-section for each volume is 51 μm² per μm³ and ε is 1.2 + 7.0i. The sphere's plasmon needs ε₁ near −3.5 and a small ε₂."]}, "run_times": {"this_property": ["r²SCAN single point with independent-particle optics (9 atoms, 432 k-points, 145 bands, k·p interpolation between the k-points): 43 s on 4 vCPUs (AMD EPYC)."]}}